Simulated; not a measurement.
{"step": "SiBrCH3* → CH3* + SiBr*", "face": "Mo₃Si(110)", "about": "Part of a network of reactions for the thermal atomic layer deposition of Mo3Si on itself. The slab was cut from the crystal at rev-vdW-DF2's lattice (a = 4.891 Å), and is 6.7 Å thick, with its lowest 44% of atoms held and Si outermost. In rev-vdW-DF2 it had the lowest surface energy of 15 endings of 5 low-index faces that aren't polar, each in its smallest cell, at chemical potentials midway between those of the film's equilibria with its two neighbouring solids. In rev-vdW-DF2's tests of this slab with Cl, CO and an adatom, a finer k-mesh than the energies' moved an energy of adsorption by up to 0.008 eV (0.5%), a wider cell (where the site was the same) by 0.005 eV (0.3%), and more held layers by 0.05 eV (3.1%), where the percentages are of those energies' mean size.", "method": "Plane-wave PAW DFT in our DFT code. rev-vdW-DF2 made the structures and vibrations, from starts that learned potentials proposed, and r²SCAN+rVV10, optB88-vdW and RPBE are single points on those structures. optB88-vdW is close kin to rev-vdW-DF2, so their agreement shows little, and RPBE has no dispersion, so it binds large fragments too weakly. A star marks what is adsorbed. Each fragment is alone in its cell on a clean face, where a film that grows is crowded and rough. Energies are electronic, with no zero-point energy unless they say so. The slab is Mo48Si24, with its lowest 32 atoms held, in a cell of 1.35 nm² by 25 Å, with a dipole correction. Its k-mesh is 2×2 shifted for structures and 3×3 shifted for energies, which are extrapolated from a Gaussian smearing of 0.2 eV. Each energy had a search for lower electronic states. rev-vdW-DF2's also tested for a magnet, and the other methods have spin only where it found one. Wavenumbers are with the slab held still, so by the reduced mass the stretch of a bond to one of its atoms is too low, by up to about half where that atom is much the lighter. Reactants and products are each at their lowest found, and apart, from runs that aren't among those timed here. Atoms count as bonded within 1.22 times the sum of their covalent radii plus 0.1 Å, and hollows of different stacking aren't told apart.", "search": "The learned potential PET-MAD began 18 scans and 40 guesses with the bonds half made, and refined the lowest, which it also tried at 24 other places. Another learned potential climbed from 32 copies of the lowest tops. DFT tried 3 of the lowest paths, and a lower one may exist. Moves between sites and conformers are taken to be faster than the step. One calculator jumped between all these structures, which is the likely cause of any warning on its trajectory's energy.", "known_errors": ["Against 15 barriers of small molecules on Ru, Rh, Ir and NiAl, derived from measurements (three are those of functionals that match molecular beams, one of them RPBE), the mean absolute error was 0.41 eV (46% of the mean size) in rev-vdW-DF2, 0.50 (55%) in r²SCAN+rVV10, 0.35 (39%) in optB88-vdW and 0.16 (18%) in RPBE. On average rev-vdW-DF2 put the 7 from the gas 0.56 eV (77%) too low, the 5 splittings on the surface 0.29 eV (31%) too low and the 3 recombinations 0.28 eV (22%) too high. In rev-vdW-DF2, 29 differences between them of over 0.2 eV (0.87 on average) were 58% off, and 86% had the right sign. So rev-vdW-DF2 missed our pass mark (0.2 eV and 25%, with differences under 50% off and 85% right in sign). RPBE met it. Trends between faces are barely tested. No measured case had a halogen, a precursor or a large ligand, or was on Mo or a silicide.", "A random 162 steps were searched again on PET-MAD alone, about three times as hard and from another seed. In rev-vdW-DF2 its top was over 0.1 eV lower (about 14% of a typical barrier) in 24, and that much higher in 11. Only 10 of the lower ones were converged saddles that lead to the products, and those were at most 0.5 eV lower.", "As a test of the program alone, VASP made r²SCAN+rVV10 single points on the same structures for 1099 steps of smaller fragments without spin. Its barriers differed from our DFT code's by a mean 0.004 eV (0.6% of their mean size), and by at most 0.03."], "outcome": "The top is a saddle that was converged on DFT's forces, with a negative curvature along its mode. DFT relaxations from its two sides gave the structures before and after it. Those could stop at 0.05 eV/Å, so either may be a shelf and no true minimum.", "top_above_the_reactants_eV": {"rev-vdW-DF2": 1.31, "r²SCAN+rVV10": 1.35, "optB88-vdW": 1.35, "RPBE": 1.32, "range": "0.04 eV, 3% of their mean size (0.04 eV without RPBE)"}, "reaction_energy_eV": {"rev-vdW-DF2": 0.31, "r²SCAN+rVV10": 0.29, "optB88-vdW": 0.33, "RPBE": 0.14, "range": "0.19 eV, 71% of their mean size (0.04 eV without RPBE)", "signs": "agree"}, "rates": {"about": "By transition-state theory, at kT/h over the highest in free energy of the top and the two sides, with no tunnelling, diffusion or count of equivalent paths. Where two fragments meet, a constant is per site, and is to be multiplied by both coverages. The adsorbate's atoms vibrate harmonically on a rigid slab, with imaginary modes and those under 50 cm⁻¹ raised to that, which understates the entropy of what is loosely bound.", "°C": [200, 300, 400], "forward": {"rev-vdW-DF2_zero_point_change_to_the_top_eV": -0.02, "rev-vdW-DF2_prefactor_over_the_top_at_300_°C_per_s": "1.6e+12", "log10_rate_constant_per_s": {"rev-vdW-DF2": [-1.5, 0.9, 2.6], "r²SCAN+rVV10": [-2.0, 0.5, 2.2], "optB88-vdW": [-2.0, 0.5, 2.3], "RPBE": [-1.6, 0.8, 2.5], "range": [0.5, 0.4, 0.4], "range_without_RPBE": [0.5, 0.4, 0.4]}}, "backward": {"rev-vdW-DF2_zero_point_change_to_the_top_eV": 0.0, "rev-vdW-DF2_prefactor_over_the_top_at_300_°C_per_s": "4.1e+11", "log10_rate_constant_per_s": {"rev-vdW-DF2": [1.0, 2.9, 4.2], "r²SCAN+rVV10": [0.3, 2.2, 3.6], "optB88-vdW": [0.8, 2.7, 4.0], "RPBE": [-0.9, 1.3, 2.8], "range": [1.9, 1.6, 1.4], "range_without_RPBE": [0.7, 0.7, 0.6]}}}, "in_rev-vdW-DF2": {"apart": {"SiBrCH3*": "Si to 1 Mo and 1 Si; Br to 1 Mo", "CH3*": "C to 1 Si", "SiBr*": "Si to 2 Mo and 2 Si"}, "along_the_path": {"before": {"eV_against_the_top_on_the_structures_mesh": -1.01, "parting_C1–Si5_Å": 1.88, "bonded": "Si to 1 Mo and 1 Si"}, "top": {"eV_against_the_top_on_the_structures_mesh": 0.0, "parting_C1–Si5_Å": 2.63, "bonded": "C to 1 Mo; Si to 2 Mo and 2 Si"}, "after": {"eV_against_the_top_on_the_structures_mesh": -0.98, "parting_C1–Si5_Å": 4.4, "bonded": "C to 1 Si; Si to 2 Mo and 2 Si"}}, "at_the_top": {"bonds_to_the_slab_Å": {"C1–Mo(s)": [2.38], "Si5–Mo(s)": [2.42, 2.53], "Si5–Si(s)": [2.49, 2.52]}, "own_bonds_Å": {"C1–H2": 1.1, "C1–H3": 1.1, "C1–H4": 1.1, "Si5–Br6": 2.23}, "bader_charge_e": -0.35, "bader_charges_e": {"C1": -0.34, "H2": 0.0, "H3": 0.01, "H4": 0.01, "Si5": 0.59, "Br6": -0.62}, "work_function_eV": {"clean": 4.7, "with_it": 4.78}, "d_band_centre_of_the_bonded_atoms_when_clean_eV": -0.28, "largest_move_of_a_slab_atom_Å": 0.3, "wavenumbers_cm-1": "77i 33 87 131 149 171 204 233 357 495 660 733 1154 1391 1424 2937 3006 3046", "structure_Å": "C1 0.00 0.00 1.92; H2 0.86 -0.35 2.51; H3 0.18 1.07 1.74; H4 -0.91 -0.13 2.52; Si5 0.32 -2.55 1.36; Br6 0.38 -2.88 3.57; Mo(s) -0.11 -0.72 -0.34; Mo(s) 0.64 -3.94 -0.59; Si(s) -1.73 -2.96 0.02; Si(s) 2.27 -1.71 0.01"}}, "run_times": ["a search for a fragment's poses with the learned potential PET-MAD (78 atoms): 533 s on 16 vCPUs (AMD EPYC).", "a search for a step's saddles with the learned potential PET-MAD (78 atoms): 1,444 s on 16 vCPUs (AMD EPYC).", "rev-vdW-DF2 search for a saddle and its ends in our DFT code, with the learned potential PET-MAD choosing the steps, 2 runs (78 atoms): 976 to 1,030 s each on 16 vCPUs (AMD EPYC).", "rev-vdW-DF2 relaxation of a slab in our DFT code (72 atoms): 31 s on 16 vCPUs (AMD EPYC).", "rev-vdW-DF2 single point on a slab in our DFT code, with a search for lower electronic states, 3 runs (72 to 78 atoms): 15 to 417 s each on 16 vCPUs (AMD EPYC).", "r²SCAN+rVV10 single point on a slab in our DFT code, with a search for lower electronic states, 2 runs (72 to 78 atoms): 108 to 250 s each on 16 vCPUs (AMD EPYC).", "optB88-vdW single point on a slab in our DFT code, with a search for lower electronic states, 2 runs (72 to 78 atoms): 43 to 77 s each on 16 vCPUs (AMD EPYC).", "RPBE single point on a slab in our DFT code, with a search for lower electronic states, 2 runs (72 to 78 atoms): 35 to 62 s each on 16 vCPUs (AMD EPYC).", "searches for saddles and their ends with a learned potential, and not DFT (78 atoms): 23 s on one shared H100.", "rev-vdW-DF2 force constants of an adsorbate by finite differences in our DFT code (78 atoms): 932 s on 16 vCPUs (AMD EPYC)."]}